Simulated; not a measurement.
{"formula": "Ti6AlP2", "space_group": "P-62m", "property": "optical response and colour of a metal", "method": {"name": "r²SCAN", "program": "dft", "known_error": "In our tests on 21 metals, its reflectance near 633 nm missed the measured one by 4 percentage points in the median, but by 19 to 28 in copper, TiN and AuAl₂, and in an earlier test by 38 in VN."}, "notes": ["The spectrum is that of independent particles, without local fields or spin–orbit coupling. The free electrons' damping isn't calculated, but taken as 0.1 eV. The transitions between bands are smeared by 0.1 eV, and their lifetimes, which would smooth peaks and dips, are left out.", "A reflectance is a flat surface's at normal incidence, and the colour is that of its mirror reflection in daylight. They and ε are means over polarisations. The film is free-standing and has that mean ε, and the sunlight is AM1.5G. The sphere is far smaller than the wavelength, and a value for a range is a mean over photon energy. The dip is the lowest clear local minimum from 390 to 750 nm, and its place is only rough.", "The lowest plasmon is taken as the first energy at which ε₁ rises through zero with an ε₂ under 2, or under 5 if that zero is sharp. The strongest peak of energy loss can lie far higher. Over 8 eV ε₁ often grazes zero, so the plasmon can be many eV wide, and another zero could have counted. Its energy hasn't been tested against measurement."], "values": {"unscreened_plasma_energy_of_free_electrons_eV": 2.27, "least_unscreened_plasma_energy_over_polarisations_eV": 1.83, "polarisation_of_plasmon_and_onset": "along c", "lowest_plasmon_eV": 18.91, "interband_onset_eV": null, "reflectance_percent": {"450 nm": 49, "550 nm": 45, "633 nm": 60, "650 nm": 60}, "permittivity_at_633_nm": {"ε1": -5.8, "ε2": 20}, "dip_in_reflectance": {"wavelength_nm": 520, "reflectance_percent": 42}, "interband_ε2": {"0.5 eV": 39, "0.75 eV": 38, "1 eV": 39, "1.25 eV": 48, "1.5 eV": 35, "2 eV": 19, "3 eV": 15, "5 eV": 8.4}, "plasmonic_quality_−ε1/ε2_at_633_nm": 0.29, "colour_CIELAB": {"L*": 76, "a*": 12, "b*": 1, "C*": 12}, "sunlight_absorbed_by_an_opaque_piece_percent": 43, "daylight_through_a_10_nm_film_percent": 31, "width_of_hyperbolic_range_eV": 0.0, "absorption_of_a_small_sphere_in_water_um2_per_um3": {"400 to 700 nm": 15, "700 to 1350 nm": 3.7}, "mean_interband_ε2_from_800_to_2500_nm": 40}, "structure": {"cell": {"a": 6.736, "c": 3.548}, "sites": [["Ti", "3f", 0.4151, 0, 0], ["Ti", "3g", 0.7365, 0, 0.5], ["Al", "1a", 0, 0, 0], ["P", "2d", "1/3", "2/3", 0.5]], "relaxed_in": "r²SCAN", "starting_structure": "a guess, made by putting other elements into a known structure and scaling its cell"}, "ground_state": {"method": "r²SCAN", "program": "dft", "energy_above_hull_meV_per_atom": 89, "magnetic_order": "none"}, "notes_on_the_results": {"notes": ["The free electrons' plasma energy is 2.27 eV (1.8 across c and 3.0 along c). The plasmon is given for light polarised along c, where the crystal conducts best. That polarisation's ε₁ first rises through zero at 0.46 eV, but with an ε₂ of 30 that is too damped to count as a plasmon. The lowest zero that is sharp, or has little loss, is the plasmon at 18.91 eV.", "Up to 8 eV, the mean ε₂ of the transitions between bands has local peaks of 49 at 1.2 eV, 16 at 2.7 eV and 13 at 4.2 eV. For light polarised along c, the ε₂ of the transitions between bands is already over 1 at 0.3 eV, the lowest energy that is looked at, so no onset is given. A clear window, in which it stays under 1 just above the plasmon, is looked for only where the plasmon lies under 5 eV.", "Between 0.5 and 5 eV, a small sphere of it in water absorbs with its most prominent peak at 3.56 eV, where its cross-section for each volume is 39 μm² per μm³ and ε is −0.95 + 8.4i for the polarisation that absorbs most. By 5 eV that cross-section has risen further, to 60. The sphere's plasmon needs ε₁ near −3.5 and a small ε₂.", "From 5.82 eV to 6.30 eV, ε₁ is negative for one polarisation and positive for another, and that is the widest of several such stretches. But to count as hyperbolic it has to be larger in size than ε₂ in both, and no such range is 0.05 eV wide. Within that stretch it comes nearest at 6.08 eV, where ε is 0.95 + 7.1i across c and −2.3 + 7.8i along c."]}, "run_times": {"this_property": ["r²SCAN single point with independent-particle optics (9 atoms, 588 k-points, 116 bands, k·p interpolation between the k-points): 57 s on 4 vCPUs (AMD EPYC)."]}}